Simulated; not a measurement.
{"material": "amorphous W₆₄Ta₃₆", "nominal_atomic_percent": {"Ta": 36.0, "W": 64.0}, "how_its_cells_were_made": "The learned potential PET-MAD-S 1.6 cooled 6 melts of about 100 atoms (starting temperature 3300 to 3500 K) at 26 to 250 K/ps, with its pressure corrected to DFT's, to 45% of their starting temperature, and then to 300 K in a few ps. VASP, in r²SCAN at one k-point, without spin, then relaxed each glass's atoms and volume at 0 K. So fast a quench leaves more disorder than a real glass has, and the composition may really crystallise or unmix.", "cell": "Number 4 of 6. One cell's values scatter about the glass's.", "atoms_in_the_cell": {"Ta": 36, "W": 64}, "structure": {"method": "A learned potential's quench, relaxed in r²SCAN by VASP.", "cubic_cell_side_angstrom": 11.994, "positions_angstrom": {"Ta": [[4.82, 4.78, 1.38], [0.32, 4.49, 1.13], [4.08, 1.22, 7.33], [0.4, 0.0, 5.21], [3.73, 11.27, 9.25], [11.38, 10.03, 7.18], [1.99, 4.31, 5.48], [1.15, 9.31, 4.82], [9.09, 7.54, 10.81], [1.62, 3.11, 8.03], [5.82, 8.88, 3.21], [4.93, 3.93, 8.63], [9.01, 3.82, 7.35], [0.88, 10.86, 2.54], [10.54, 10.2, 4.13], [0.57, 2.38, 10.74], [11.39, 2.76, 5.71], [11.59, 5.24, 7.04], [9.6, 5.97, 1.66], [8.96, 9.99, 8.8], [3.95, 8.59, 5.6], [6.93, 6.22, 8.58], [11.35, 7.48, 8.73], [9.82, 0.44, 6.8], [8.43, 10.84, 2.01], [7.59, 3.61, 1.08], [4.47, 6.28, 7.01], [4.57, 6.07, 4.09], [10.09, 4.0, 11.65], [3.99, 8.42, 8.7], [6.47, 8.95, 7.67], [9.04, 7.9, 3.74], [4.93, 7.49, 1.01], [1.6, 11.75, 11.49], [9.04, 7.1, 7.04], [6.83, 2.21, 6.95]], "W": [[6.43, 3.69, 3.79], [3.71, 3.25, 3.51], [10.33, 8.72, 1.25], [2.68, 4.39, 10.7], [10.72, 2.55, 8.86], [6.96, 0.86, 11.98], [0.18, 4.96, 9.91], [4.38, 0.31, 11.82], [7.85, 3.33, 10.08], [1.37, 9.99, 9.3], [1.19, 9.07, 0.48], [9.55, 5.4, 9.35], [2.2, 5.72, 8.29], [0.21, 7.37, 2.56], [5.25, 2.09, 1.78], [3.13, 1.84, 9.94], [5.68, 11.63, 2.63], [1.84, 6.78, 5.07], [5.24, 3.23, 11.29], [9.17, 5.21, 4.81], [2.43, 1.6, 5.36], [8.65, 10.47, 11.38], [6.46, 8.23, 10.55], [11.22, 9.44, 10.6], [1.03, 0.51, 8.15], [2.66, 2.67, 0.71], [7.02, 6.05, 2.77], [2.23, 5.29, 2.79], [8.65, 9.66, 6.02], [6.08, 10.13, 0.55], [5.8, 1.35, 9.48], [6.87, 11.62, 7.42], [5.9, 10.42, 5.35], [4.47, 3.58, 6.03], [11.52, 6.79, 11.69], [4.54, 6.25, 10.47], [0.96, 2.64, 3.36], [3.36, 10.88, 4.19], [7.71, 8.11, 1.14], [2.88, 0.8, 2.47], [3.51, 10.28, 1.51], [10.91, 11.95, 9.77], [2.57, 10.68, 6.86], [8.59, 2.54, 4.92], [11.92, 1.64, 1.2], [8.02, 11.81, 4.68], [10.01, 3.35, 2.71], [11.64, 5.22, 3.99], [6.3, 10.76, 9.97], [1.77, 7.52, 10.22], [10.98, 11.19, 0.81], [7.79, 1.49, 2.6], [6.74, 7.45, 5.41], [5.31, 1.19, 4.61], [9.49, 1.36, 0.13], [6.82, 4.93, 6.06], [2.84, 8.22, 2.87], [11.17, 7.62, 5.55], [2.31, 6.48, 0.5], [10.38, 0.82, 3.29], [3.78, 9.27, 11.17], [7.14, 5.73, 11.62], [1.57, 8.07, 7.27], [8.42, 0.78, 9.43]]}}, "density": {"method": "The volume that VASP's r²SCAN gave after the learned potential's quench.", "known_error": "Against 31 measured amorphous metals it was 3% high on average, and its root-mean-square error in a change was 9%.", "g_per_cm3": 17.6}, "resistivity": {"method": "Calculated by the Kubo–Greenwood formula, in r²SCAN without spin, by our plane-wave PAW DFT code, at 500 eV on a shifted 3×3×3 mesh. The formula's delta function is broadened to a half-width of 0.1 eV at 1/e of its height. The conductivity is averaged over the axes. The structure is VASP's relaxed one, with no thermal motion, so the temperature enters only by the Fermi function. Spin–orbit coupling, localisation beyond the cell, and a real sample's impurities, voids and surfaces are left out.", "known_error": "It narrowly missed our bar on 93 measured amorphous metals with under 40% of Mn, Fe and Co. It was about 10% low on average, and the root-mean-square error of the logarithm was 26% (32% among films), against 53% for one constant. By a split made afterwards, the 71 that are based on transition metals give 21% against 28%, with 83% of clearly different pairs in the right order, where our bar is 85%. All ten that measure over 300 µΩ cm came out at 0.4 to 0.7 of that. Only one of the 93 held nitrogen, and none was a boride or phosphide of an early transition metal.", "cautions": ["Some of these results are doubtful; see the notes after them."], "at_300_k_microohm_cm": 139.0, "at_other_broadenings_microohm_cm": {"0.05 eV": 138.0, "0.2 eV": 140.0, "0.4 eV": 135.0}, "notes_on_the_results": {"cautions": ["In this cell, Bragg reflections are stronger than in most of our glasses, and such partial order can lower the resistivity.", "Among the checked alloys that were calculated at 100 to 200 µΩ cm, one constant did as well as this method (22%), so a small difference from another such alloy may not be real."]}}, "density_of_states": {"method": "Our sums over the same levels, in r²SCAN without spin, by our plane-wave PAW DFT code, each broadened by exp(−x²/s²) with s = 0.15 eV, and counting both spins.", "known_error": "It wasn't checked against measurements. A measured Sommerfeld coefficient is larger than the bare one, by the electrons' coupling to vibrations and spins.", "at_the_fermi_level_per_ev_and_atom": 0.73}, "run_times": ["r²SCAN ground state and Kubo–Greenwood sums in our DFT code (100 atoms): 388 s on 16 vCPUs (AMD EPYC)."]}